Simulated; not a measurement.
{"material": "amorphous Ga₇₂In₁₅Sn₁₃ oxide", "family": "amorphous oxide semiconductors", "design": {"base": "Ga", "second": "In", "second_percent": 15, "third": "Sn", "third_percent": 13, "fourth": null, "fourth_percent": 0}, "nominal_atomic_percent": {"Ga": 28.07, "In": 5.85, "O": 61.01, "Sn": 5.07}, "method": "One cell of this glass, which learned potentials quenched from the melt and DFT then relaxed. One cell's values scatter about the glass's. Springs kept the hot anions from pairing. So fast a quench leaves more disorder than a real glass has, and the composition may really crystallise or unmix. VASP then calculated the cells in r²SCAN+rVV10 at one k-point, without spin. A cell counts as relaxed if no force is over 0.15 eV/Å. A learned potential proposes how the ions follow a strain or a field, and directions in which it slides are pinned. That can leave one cell's modulus a fifth too high. The moduli are Voigt's averages, an upper bound. Neighbours are counted within 1.32 times the cation's usual distance to its three nearest anions, and their means are over the cations. The mean bond length averages each kind of bond's median. The formation energy is from the elements' crystals and molecules, whose runs had their own cutoff and k-meshes, with no correction. The electrons' responses are plain r²SCAN's. The spectrum is of independent electrons on a finer mesh, with the empty bands raised by HSE06's shift. Tauc's line is fitted where α is 30,000 to 200,000 per cm, and no gap is given where it ends well below the cells' lowest transitions. The index is at 633 nm, from ε∞ in a finite field, with that spectrum's dispersion.", "check_against_measurements": {"summary": "Against measurements on dense films and bulk glasses of oxides and oxynitrides, this method's mean error, and its root-mean-square error in a change, were: density 1% low and 5% (45 cases); Young's modulus 18% low and 21% (29 cases); index 1% high and 3% (34 cases); dielectric constant κ 3% low and 37% (76 cases); Tauc gap 13% low and 23% (31 cases, and 1 with no value). Over amorphous materials of all sorts, they were 1% high and 2% for 50 bond lengths, and 1% high and 13% for 53 coordination numbers. No formation energy or thermal conductivity was compared.", "properties": {"density": {"bar": "met", "least_change_taken_as_resolved": "12%"}, "Young's modulus": {"bar": "missed, with an error in a change of 21% (23% among films), against a bar of 11% and 64% for predicting no change", "least_change_taken_as_resolved": "26%"}, "refractive index": {"bar": "missed, with an error in a change of 4.1% among films, against a bar of 3.5% and 19% for predicting no change", "least_change_taken_as_resolved": "7%"}, "dielectric constant κ": {"bar": "missed, with an error in a change of 37% (45% among films), against a bar of 15% and 90% for predicting no change", "least_change_taken_as_resolved": "57%"}, "mean bond length": {"bar": "missed, with an error in a change of 2.7% among films, against a bar of 2% and 22% for predicting no change", "least_change_taken_as_resolved": "4%"}, "mean coordination number": {"bar": "missed, with an error in a change of 13% (15% among films), against a bar of 10% and 69% for predicting no change", "least_change_taken_as_resolved": "17%"}}}, "atoms_in_the_cell": {"Ga": 28, "In": 6, "O": 61, "Sn": 5}, "density_g_per_cm3": 5.588, "youngs_modulus_gpa": 115.736, "mean_coordination": 4.872, "mean_bond_length_angstrom": 1.968, "formation_energy_ev_per_atom": -1.925, "static_dielectric_constant": 11.289, "refractive_index": 1.939, "bulk_modulus_gpa": 107.277, "shear_modulus_gpa": 43.833, "electronic_dielectric_constant": 3.621, "hse06_gap_between_levels_at_gamma_ev": 3.081, "failures": [], "structure_from_the_learned_potential": {"cubic_cell_side_angstrom": 10.789, "positions_angstrom": {"Ga": [[9.724, 1.933, 3.029], [7.286, 5.995, 2.354], [8.48, 9.591, 6.332], [4.928, 3.058, 9.289], [2.08, 7.128, 5.262], [6.247, 8.668, 0.58], [2.524, 9.926, 9.96], [0.088, 9.142, 3.938], [1.03, 1.731, 5.575], [1.495, 0.664, 2.278], [0.132, 2.39, 8.282], [6.927, 0.864, 1.519], [4.34, 1.435, 4.547], [9.001, 8.211, 9.177], [10.133, 4.785, 1.313], [4.117, 1.005, 1.106], [7.618, 2.921, 8.338], [4.891, 4.0, 1.58], [2.932, 0.58, 7.341], [9.732, 3.705, 5.953], [1.561, 7.636, 8.514], [9.834, 1.815, 0.073], [10.273, 5.934, 3.917], [10.409, 5.343, 9.333], [7.272, 8.745, 3.673], [5.548, 9.843, 6.011], [3.804, 6.893, 0.194], [0.404, 9.649, 6.975]], "In": [[3.829, 9.211, 3.115], [7.764, 6.102, 6.425], [4.948, 5.937, 4.418], [5.952, 10.526, 8.826], [4.693, 6.965, 7.849], [2.196, 4.354, 7.107]], "O": [[8.993, 5.072, 10.475], [1.598, 0.023, 6.184], [3.872, 0.563, 2.921], [7.045, 10.592, 6.823], [1.382, 8.061, 6.654], [7.764, 8.135, 5.44], [6.409, 4.892, 1.099], [3.279, 3.773, 8.973], [0.634, 4.896, 2.853], [8.327, 0.665, 0.296], [9.176, 2.358, 9.16], [10.089, 9.895, 5.423], [3.651, 7.689, 4.485], [9.038, 3.183, 4.262], [7.405, 7.207, 0.781], [5.013, 8.934, 7.51], [2.541, 0.104, 0.719], [9.886, 8.593, 10.721], [10.633, 7.032, 8.783], [6.808, 4.862, 3.879], [0.803, 2.175, 10.051], [7.914, 6.777, 8.488], [10.191, 1.919, 6.626], [1.266, 9.636, 8.684], [4.22, 2.688, 0.268], [0.629, 7.367, 4.121], [4.513, 8.295, 1.271], [8.02, 1.161, 3.071], [2.678, 8.033, 10.046], [8.119, 3.953, 6.923], [6.278, 7.241, 3.253], [9.256, 8.958, 3.041], [5.725, 9.717, 4.21], [0.502, 1.388, 3.768], [4.215, 0.336, 6.04], [7.131, 9.153, 9.793], [0.743, 4.958, 0.029], [10.557, 0.505, 1.448], [9.652, 3.009, 1.488], [0.219, 4.27, 7.982], [9.14, 5.887, 2.459], [4.073, 4.417, 3.195], [6.418, 4.191, 9.161], [2.752, 5.36, 5.269], [9.594, 5.614, 5.563], [5.793, 2.295, 5.142], [1.944, 2.202, 7.394], [9.491, 9.382, 7.839], [3.487, 5.151, 0.696], [1.642, 9.741, 3.115], [6.085, 1.821, 8.555], [2.097, 2.646, 1.888], [2.797, 2.366, 4.792], [3.742, 0.175, 8.951], [7.151, 9.67, 1.919], [2.753, 6.255, 7.957], [0.79, 3.707, 5.358], [5.951, 2.404, 2.167], [5.685, 5.964, 6.373], [5.558, 0.178, 0.372], [5.27, 6.758, 9.821]], "Sn": [[2.218, 3.578, 0.002], [7.099, 5.814, 10.144], [9.149, 9.785, 1.212], [2.141, 3.902, 3.698], [7.085, 2.89, 3.866]]}}, "structure_relaxed_by_dft": {"cubic_cell_side_angstrom": 10.776, "positions_angstrom": {"Ga": [[9.717, 1.923, 3.025], [7.274, 5.992, 2.356], [8.47, 9.605, 6.32], [4.917, 3.051, 9.271], [2.091, 7.122, 5.26], [6.23, 8.66, 0.568], [2.525, 9.919, 9.952], [0.095, 9.126, 3.918], [1.038, 1.723, 5.564], [1.501, 0.656, 2.271], [0.132, 2.375, 8.267], [6.912, 0.847, 1.53], [4.344, 1.432, 4.549], [8.975, 8.211, 9.168], [10.122, 4.786, 1.303], [4.122, 0.998, 1.104], [7.604, 2.919, 8.321], [4.884, 3.993, 1.575], [2.923, 0.557, 7.342], [9.728, 3.71, 5.952], [1.55, 7.632, 8.506], [9.818, 1.807, 0.073], [10.268, 5.923, 3.914], [10.389, 5.336, 9.304], [7.265, 8.736, 3.672], [5.543, 9.82, 6.008], [3.782, 6.886, 0.209], [0.399, 9.642, 6.956]], "In": [[3.837, 9.201, 3.116], [7.753, 6.1, 6.421], [4.939, 5.928, 4.423], [5.955, 10.511, 8.813], [4.684, 6.948, 7.851], [2.203, 4.339, 7.093]], "O": [[8.976, 5.058, 10.459], [1.61, 0.007, 6.144], [3.862, 0.569, 2.919], [7.031, 10.602, 6.825], [1.371, 8.047, 6.647], [7.732, 8.134, 5.451], [6.41, 4.875, 1.092], [3.26, 3.764, 8.955], [0.649, 4.903, 2.831], [8.306, 0.661, 0.293], [9.165, 2.349, 9.143], [10.07, 9.894, 5.394], [3.669, 7.696, 4.501], [9.041, 3.2, 4.247], [7.403, 7.202, 0.786], [5.004, 8.92, 7.521], [2.531, 0.124, 0.714], [9.898, 8.583, 10.709], [10.603, 7.035, 8.767], [6.791, 4.852, 3.878], [0.806, 2.164, 10.046], [7.893, 6.759, 8.479], [10.174, 1.903, 6.601], [1.272, 9.659, 8.66], [4.217, 2.68, 0.261], [0.645, 7.355, 4.107], [4.497, 8.287, 1.281], [8.007, 1.145, 3.093], [2.654, 8.025, 10.048], [8.099, 3.954, 6.902], [6.251, 7.237, 3.254], [9.239, 8.922, 3.033], [5.722, 9.735, 4.196], [0.517, 1.384, 3.762], [4.22, 0.338, 6.046], [7.151, 9.136, 9.772], [0.748, 4.946, 0.008], [10.533, 0.494, 1.455], [9.633, 3.007, 1.486], [0.213, 4.259, 7.946], [9.126, 5.882, 2.46], [4.067, 4.414, 3.187], [6.399, 4.2, 9.137], [2.771, 5.354, 5.265], [9.584, 5.629, 5.568], [5.792, 2.313, 5.161], [1.936, 2.187, 7.386], [9.476, 9.389, 7.832], [3.471, 5.139, 0.7], [1.658, 9.712, 3.095], [6.085, 1.809, 8.561], [2.088, 2.647, 1.88], [2.804, 2.375, 4.796], [3.754, 0.187, 8.957], [7.134, 9.658, 1.921], [2.742, 6.237, 7.958], [0.796, 3.714, 5.338], [5.939, 2.392, 2.176], [5.679, 5.958, 6.372], [5.55, 0.141, 0.361], [5.264, 6.77, 9.831]], "Sn": [[2.213, 3.563, 10.773], [7.089, 5.807, 10.134], [9.125, 9.761, 1.207], [2.143, 3.891, 3.681], [7.087, 2.883, 3.876]]}}, "run_times": ["melt and quench on the learned potential PET-MAD-S 1.6 (with VASP's single points, to correct its pressure), 6 runs (100 atoms): 3,820 to 6,636 s each on 16 vCPUs (AMD EPYC).", "r²SCAN+rVV10 relaxation in VASP, 6 runs (100 atoms): 1,534 to 4,257 s each on 16 vCPUs (AMD EPYC, Intel Xeon).", "r²SCAN response to a field in VASP, 4 runs (100 atoms): 2,591 to 5,841 s each on 16 vCPUs (AMD EPYC).", "r²SCAN+rVV10 force constants in VASP, 4 runs (100 atoms): 1,439 to 6,434 s each on 16 vCPUs (AMD EPYC, Intel Xeon).", "r²SCAN+rVV10 elastic constants in VASP, with no result: 3,474 s on 16 vCPUs (Intel Xeon).", "HSE06 levels in VASP, 4 runs (100 atoms): 283 to 532 s each on 16 vCPUs (AMD EPYC).", "r²SCAN optical spectrum in VASP, 4 runs (100 atoms): 1,200 to 2,539 s each on 16 vCPUs (AMD EPYC, Intel Xeon).", "r²SCAN+rVV10 elastic constants in VASP, 5 runs (100 atoms): 2,093 to 3,984 s each on 16 vCPUs (AMD EPYC, Intel Xeon)."]}